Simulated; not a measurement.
{"material": "amorphous Ta₉₄Hf₆ oxide", "nominal_atomic_percent": {"Hf": 1.73, "O": 71.18, "Ta": 27.09}, "how_its_cells_were_made": "The learned potential PET-MAD-S 1.6 cooled 6 melts of about 98 atoms (starting temperature 4200 to 4500 K) at 92 to 99 K/ps, with its pressure corrected to DFT's, to 45% of their starting temperature, and then to 300 K in a few ps. VASP, in r²SCAN+rVV10 without spin, then relaxed each glass's atoms and volume at 0 K. Springs kept the hot anions from pairing. So fast a quench leaves more disorder than a real glass has, and the composition may really crystallise or unmix.", "cell": "Number 1 of 6. One cell's values scatter about the glass's.", "atoms_in_the_cell": {"Hf": 2, "O": 69, "Ta": 26}, "structure": {"method": "A learned potential's quench, last relaxed in r²SCAN+rVV10 by our DFT code.", "cubic_cell_side_angstrom": 11.223, "positions_angstrom": {"Hf": [[5.53, 5.13, 1.81], [5.79, 4.5, 9.77]], "O": [[4.1, 10.6, 8.91], [3.58, 8.69, 0.75], [4.88, 1.68, 2.44], [8.37, 6.37, 7.19], [5.56, 8.58, 10.15], [0.73, 11.05, 1.51], [10.03, 6.28, 3.48], [2.51, 10.41, 6.63], [3.79, 5.55, 6.07], [9.82, 5.56, 0.3], [1.89, 5.33, 8.53], [10.55, 3.14, 8.98], [8.07, 7.83, 4.68], [2.51, 6.87, 3.95], [4.06, 3.3, 9.09], [5.68, 6.82, 5.23], [0.91, 8.02, 2.11], [5.21, 3.6, 0.32], [3.57, 1.86, 4.68], [2.53, 9.77, 3.16], [8.5, 7.61, 9.78], [4.08, 1.26, 7.25], [5.64, 1.26, 9.75], [0.54, 5.11, 2.16], [7.33, 4.25, 1.99], [4.34, 5.86, 9.28], [3.83, 6.37, 1.37], [0.79, 6.71, 11.17], [3.44, 1.41, 11.06], [1.34, 3.61, 4.31], [2.81, 7.73, 9.68], [7.75, 10.21, 9.98], [5.39, 11.17, 5.22], [10.4, 4.9, 5.54], [7.67, 5.11, 5.1], [7.14, 1.79, 0.71], [6.37, 10.67, 7.71], [0.09, 10.7, 7.73], [1.72, 1.37, 8.9], [9.12, 0.96, 7.85], [6.08, 2.85, 5.43], [7.8, 4.35, 9.55], [0.25, 8.23, 8.49], [5.93, 6.03, 11.11], [10.09, 10.11, 3.24], [4.46, 8.31, 3.67], [0.4, 1.93, 6.62], [9.17, 7.76, 1.43], [10.38, 9.47, 10.93], [1.06, 0.83, 4.24], [9.63, 3.32, 3.26], [4.56, 8.82, 6.32], [6.92, 9.76, 3.15], [8.91, 9.23, 7.63], [10.48, 5.91, 9.03], [10.63, 0.86, 10.3], [0.51, 9.43, 5.04], [8.47, 10.39, 1.2], [8.39, 10.92, 5.25], [2.22, 7.76, 6.62], [7.35, 1.4, 3.37], [5.12, 4.63, 3.73], [5.52, 10.85, 0.49], [2.63, 3.34, 6.8], [9.45, 3.09, 0.3], [6.51, 6.88, 2.36], [10.42, 7.54, 6.33], [5.59, 4.59, 7.47], [9.54, 1.08, 2.1]], "Ta": [[9.52, 7.41, 8.16], [1.19, 6.85, 9.4], [8.68, 8.85, 11.21], [3.57, 1.39, 9.12], [0.99, 9.28, 6.8], [10.34, 0.01, 0.65], [8.38, 10.95, 3.24], [4.35, 7.3, 10.8], [10.92, 4.47, 3.78], [5.91, 4.81, 5.49], [1.86, 2.25, 5.41], [10.8, 6.64, 1.54], [5.41, 1.56, 4.29], [2.82, 8.04, 2.36], [6.4, 8.01, 3.75], [11.06, 1.34, 8.35], [8.35, 2.72, 1.79], [4.44, 10.62, 6.89], [8.18, 10.8, 7.1], [3.65, 7.34, 5.38], [9.2, 6.43, 5.35], [5.19, 1.56, 0.6], [9.57, 4.34, 10.06], [3.5, 4.67, 7.78], [0.79, 10.45, 3.41], [5.92, 10.5, 9.92]]}}, "density": {"method": "The volume that VASP's r²SCAN+rVV10 gave after the learned potential's quench.", "known_error": "It was 4% from the measured density (root mean square) in 45 oxide glasses and dense films.", "g_per_cm3": 7.24}, "thermal_conductivity": {"method": "Calculated by the harmonic theory of Allen and Feldman, in r²SCAN+rVV10 without spin, by our plane-wave PAW DFT code. That relaxed the cell's atoms again at its volume, to 0.003 eV/Å, and found its force constants by perturbation theory, at 500 eV and Γ. They were interpolated to 4×4×4 wavevectors, with the long-ranged forces of the Born charges. A mode's diffusivity sums its couplings to the others by the heat flux, and we gave that sum's delta function a Gaussian's standard deviation of 1.1 meV, which is four spacings of the lower half of the modes. The modes have Bose–Einstein statistics, and the structure is frozen at every temperature. Anharmonicity, the long free paths of sound waves, any electrons' heat and a film's interfaces are left out.", "known_error": "It usually reads low, and it failed its check on films. For about 55 bulk oxide glasses at room temperature, it gave a median 0.8 of the measured value, and 0.65 to 1.1 for eight in ten. About a quarter of those were measured as diffusivities, which we multiplied by our own heat capacities. For 19 oxide and nitride films the median was 0.8 too, but that range was 0.5 to 1.6, and it predicted the changes between one laboratory's films no better than assuming none. In–Zn and In–Ga–Zn oxides read 0.45 to 0.75, and no oxide of Hf or Zr could be checked. Other temperatures are nearly unchecked, and the cold values can be much lower still, as Si₃N₄'s was at 100 K.", "cautions": ["Some of these results are doubtful; see the notes after them."], "at_300_k_w_per_m_k": 0.643, "along_x_y_and_z_at_300_k_w_per_m_k": [0.597, 0.625, 0.706], "by_temperature_w_per_m_k": {"100 K": 0.348, "150 K": 0.458, "200 K": 0.538, "250 K": 0.598, "300 K": 0.643, "400 K": 0.702, "500 K": 0.737, "600 K": 0.758}, "notes_on_the_results": {"cautions": ["In this cell, some interpolated modes away from Γ are imaginary, and are left out."]}}, "dielectric_response": {"method": "Perturbation theory in r²SCAN+rVV10 by our DFT code, on a shifted 2×2×2 mesh, with the ions' part from the harmonic modes at Γ. One soft mode can dominate that part in a cell.", "known_error": "These weren't themselves checked against measurements. In 356 oxide cells both constants were a median 2% above those of a method in VASP, whose static constant erred by about 25% against measured oxides. That one was 1.6 to 1.8 times too high for five of nine films with much La or Zr, and only 0.4 to 0.6 of the four highest measured constants, those of Nb₂O₅, SrTa₂O₆, LaLuO₃ and a bismuth borate.", "electronic_dielectric_constant": 4.12, "static_dielectric_constant": 20.1, "mean_born_charges_e": {"Hf": 5.24, "O": -2.5, "Ta": 6.22}}, "run_times": ["r²SCAN+rVV10 relaxation, perturbation theory with a field and Allen–Feldman sums in our DFT code (97 atoms): 607 s on 16 vCPUs (AMD EPYC)."]}